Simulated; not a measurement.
{"formula": "K8At3Br4", "space_group": "C2/m", "property": "electric field gradients and quadrupole couplings", "method": {"name": "r²SCAN+rVV10", "program": "dft", "known_error": "In our tests on 74 crystals, none a known magnet or with a U, 83 quadrupole couplings lay typically 10% from the measured ones, but small ones can be far off, and in four salts with nearly degenerate d orbitals Fe's Mössbauer splittings were mostly 1.6 to 3 times too large."}, "notes": ["The gradients are for atoms at rest. Vzz is the tensor's principal value of largest size. A coupling is the size of eQVzz/h, for the isotope's tabulated quadrupole moment Q (Stone, IAEA, INDC(NDS)-0833, 2021). A site's number counts its element's sites in the structure's order.", "Spin–orbit coupling is left out, which can move the gradients at and beside At. In our tests it moved some heavy elements' by next to nothing, and Bi's in Bi₂Se₃ by over half.", "We haven't compared a gradient at At1 and At2 with measurement, so the known error doesn't cover it.", "The gradients are those of the magnetic state, whose order, uneven filling of the orbitals or slight distortion can give a site a gradient or an asymmetry that the structure's symmetry forbids. Where it makes a site's atoms differ, the largest is given. An NQR line leaves out the hyperfine field of that order, which would split it.", "The remaining notes are on the crystal's structure and ground state.", "Nearly all the compounds of At from which the hull is built are copies of like elements' compounds, so a missing competing phase is likelier than usual.", "Spin–orbit coupling, left out unless a result names it, is strong in At. In our r²SCAN tests it raised four astatides' formation energies by 0.2 eV per At atom, lowered KAtF₄'s by as much, and narrowed the astatides' gaps by up to 0.9 eV."], "caution": "Some of these results are doubtful; see the notes after them.", "values": {"sites": {"K1": {"Vzz_1e21_V_per_m2": 0.41, "asymmetry": 0.95, "isotope": "39K", "quadrupole_coupling_size_MHz": 0.595, "highest_NQR_line_MHz": 0.339}, "K2": {"Vzz_1e21_V_per_m2": -0.73, "asymmetry": 0.93, "isotope": "39K", "quadrupole_coupling_size_MHz": 1.06, "highest_NQR_line_MHz": 0.601}, "K3": {"Vzz_1e21_V_per_m2": 0.78, "asymmetry": 0.47, "isotope": "39K", "quadrupole_coupling_size_MHz": 1.14, "highest_NQR_line_MHz": 0.592}, "K4": {"Vzz_1e21_V_per_m2": 0.6, "asymmetry": 0.6, "isotope": "39K", "quadrupole_coupling_size_MHz": 0.876, "highest_NQR_line_MHz": 0.464}, "At1": {"Vzz_1e21_V_per_m2": -2.19, "asymmetry": 0.4}, "At2": {"Vzz_1e21_V_per_m2": -5.33, "asymmetry": 0.57}, "Br1": {"Vzz_1e21_V_per_m2": 0.6, "asymmetry": 0.21, "Vzz_axis": "at 55° to its shortest bond (to K)", "isotope": "79Br", "quadrupole_coupling_size_MHz": 4.47, "highest_NQR_line_MHz": 2.25}, "Br2": {"Vzz_1e21_V_per_m2": -1.22, "asymmetry": 0.99, "isotope": "79Br", "quadrupole_coupling_size_MHz": 9.07, "highest_NQR_line_MHz": 5.22}, "Br3": {"Vzz_1e21_V_per_m2": 1.39, "asymmetry": 0.96, "Vzz_axis": "at 40° to its shortest bond (to K)", "isotope": "79Br", "quadrupole_coupling_size_MHz": 10.4, "highest_NQR_line_MHz": 5.93}}}, "structure": {"cell": {"a": 13.74, "b": 13.726, "c": 9.679, "beta": 134.87}, "sites": [["K", "4g", 0, 0.2587, 0], ["K", "4h", 0, 0.2539, 0.5], ["K", "4i", 0.2648, 0, 0.5179], ["K", "4i", 0.2607, 0, 0.0056], ["At", "2a", 0, 0, 0], ["At", "4f", 0.25, 0.25, 0.5], ["Br", "2b", 0, 0.5, 0], ["Br", "2d", 0, 0.5, 0.5], ["Br", "4e", 0.25, 0.25, 0]], "relaxed_in": "r²SCAN+rVV10", "starting_structure": "a guess, made by putting other elements into another crystal's structure, with its cell estimated from like compounds, by learned potentials and a fit to DFT's volumes"}, "ground_state": {"method": "r²SCAN+rVV10", "program": "dft", "energy_above_hull_meV_per_atom": 54, "magnetic_order": "ferromagnetic", "kind_of_order_is_decided_in_this_method": false}, "notes_on_the_results": {"notes": ["At Br1, a coarser mesh of k-points changes the gradient by 7%.", "By Löwdin's projections, Br1's p orbital along the axis of Vzz holds 1.93 electrons, and the two across it 1.93 each on average; Br2's p orbital along the axis of Vzz holds 1.93 electrons, and the two across it 1.93 each on average; Br3's p orbital along the axis of Vzz holds 1.92 electrons, and the two across it 1.93 each on average. These counts move charge from anions to cations, so they compare only between sites with like neighbours, and to about 0.03 electron. In our tests an imbalance of under 0.2 electron followed the gradient poorly.", "At K1, K2, K3, K4, At1 and At2, a coarser mesh of k-points may change the gradient by up to a quarter, or by 0.04 × 10²¹ V/m² where it is small.", "Where the asymmetry is near 1, Vzz's sign and axis say little.", "The remaining notes are on the crystal's structure and ground state.", "The magnetic order is undecided, since a rougher run with opposed spins, which are slight within the atomic spheres, ended near or below parallel spins and wasn't followed up. DFT often gives a metal weak moments that the real one lacks, so this one's may not be real.", "The ground state's bands, in r²SCAN+rVV10, touch or overlap only slightly, and that functional can close a real gap."]}, "run_times": {"this_property": ["r²SCAN+rVV10 single point with electric field gradients, 2 runs (15 atoms, spin-polarised): 2.5 min (300 k-points) and 3.9 min (5×5×5 k-mesh) on 16 vCPUs (Intel Xeon).", "r²SCAN+rVV10 single point (15 atoms, 5×5×5 k-mesh, spin-polarised): 2.7 min on 16 vCPUs (Intel Xeon).", "Together these used 2.4 vCPU-hours."]}}